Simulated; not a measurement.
{"property": "core-level binding energies and their shifts (XPS)", "surface": "bare Si(100), with buckled dimers (p(2×2))", "species": "SiH3(NSi2H6) (trisilylamine), adsorbed whole. Its N is bonded to 1 Si of the surface.", "structure_from": "r²SCAN+rVV10 in our DFT code relaxed it, after a search with a learned potential. It's the lowest structure found in which the adsorbate stays whole, but the search also met a lower product of a reaction. In that functional it lies at -1.04 eV from the clean slab and the free adsorbate.", "series": ["Core levels after adsorption of the monoaminosilanes on bare Si(100), with buckled dimers (p(2×2)), changing the amino group", "Core levels after adsorption of SiH3(NSi2H6) on the bare (100) faces of group IV, changing the crystal", "Core levels after adsorption of SiH3(NSi2H6) on Si(100), changing how the surface is ended"], "slab": "The slab was cut from the bulk crystal, with 7 atomic layers and an H-capped back. The lowest 2 layers and their H are held. Here its cell has 59 Si, 25 H and N in all, on 1.18 nm², which makes 0.85 of the added species per nm². The p(2×2) buckling stands in for the real face's closely related c(4×2).", "definition": "A binding energy is the energy that takes one electron out of that atom's core shell, with the other electrons relaxed and the nuclei held, as in the main line of an X-ray photoelectron spectrum (XPS). It counts from the clean face's vacuum level, with the substrate's own lines held where they are on the clean face, as spectra are aligned in practice. A measured spectrum counts from the sample's Fermi level, and so lies several eV lower, so it's the distances between the lines here, the substrate's included, that compare with one. A shift is this line less the other, so that a positive one is a higher binding energy. Its initial-state part is the change in the depth of the shell's Kohn–Sham level without a hole, and its final-state part is the rest, which is negative where the hole is better screened. Satellites, multiplets and vibrations are left out.", "method": "Plane-wave PAW DFT in VASP 6.6.1, in r²SCAN, HSE06 and PBEsol, all on that one structure, with a cutoff of 450 eV, real-space projectors, Gaussian smearing of 0.05 eV, a shifted 2×2 mesh, and the Coulomb kernel cut off across the vacuum. The PAW files are Si_GW, H and N_GW. Each energy is the difference of two self-consistent total energies, with and without the hole (ΔSCF). The hole is spherical and has no spin, and the rest of the core is frozen. The runs have no spin. The electron leaves the slab. Our own classical correction turns the thin slab, with a hole in every cell, into a thick solid with one hole. It treats the hole as a charge in a layered dielectric (after Komsa and Pasquarello, Phys. Rev. Lett. 110, 095505, 2013), whose permittivity is the slab's own answer to a field in r²SCAN. With a hole the bands' fillings are held, with few or no empty bands, so VASP's warnings of too few bands and of their order are expected. The energy is minimised until a step gains under 3 meV, or for at most 16 steps (twice, if those still gain over 30), in PBEsol from the ground state's orbitals, and then in each other functional from the last one's. That aims at the state which grows out of the ground state, though where the hole pulls an empty level down, electrons can drift into it. HSE06 took one point of that mesh, plus r²SCAN's change from there to the whole mesh. Charges are Bader's, from critic2, and count the hole's own. They're only a rough guide to a shift, since a hole makes its atom's basin swell, and the border between two atoms of one element moves easily. So a species' gain of Bader electrons overstates what the hole draws from the slab, most of all where its atom is bonded to the surface. A bond here is a distance within about 0.4 Å of the sum of two covalent radii.", "scale": "The calculation gives only differences, so each functional is made to match one measured line of each element, which no shift depends on: Si 2p3/2 at 107.1 eV in SiH4 gas (our estimate from the 107.3 eV that Ozaki et al., 2016 give for Si 2p, which we take for the doublet's centre); N 1s at 405.52 eV in NH3 gas (as given by Jana and Herbert, 2023).", "known_errors": "Our lab check was on bare and ended faces of Si, Ge, diamond and SiC, small organic molecules on Si and Ge, and bare III–V faces. r²SCAN missed 31 measured shifts between two lines of one element in one sample by 0.12 eV on average, or 25% of their mean size (HSE06 by 0.12 eV and PBEsol by 0.14 eV), and by 0.6 at most, and had the right sign in 24 of the 25 of 0.2 eV or more. It missed 6 distances between lines of unlike elements by 0.17 eV on average, or 0.06% (HSE06 by 0.16 eV and PBEsol by 0.24 eV), and by 0.3 at most. In a change of those from one species or surface to another it missed by 0.23 eV, or 25% of the changes' mean size. That met our own marks. It had no case like this one, with such a species on this sort of substrate, so these values' errors may be larger. On the molecules by which we chose the PAW files, r²SCAN's shifts differed on average from those of all-electron PySCF, whose whole core relaxes, by 0.18 eV for Si (7%; 6 molecules; 0.11 eV in the final-state part alone) and 0.04 eV for N (1%; 8 molecules; 0.02 eV in the final-state part alone). In tests on a few insulators and semiconductors, a line moved by 0.03 eV on average and 0.16 at most with the holes twice as far apart, at the same coverage (21 holes, in PBEsol); by 0.03 eV on average and 0.10 at most with a thicker slab (9 holes, in PBEsol); by 0.01 eV on average and 0.08 at most with a finer k-mesh (15 holes, in PBEsol); by 0.03 eV on average and 0.13 at most with a cutoff of 600 eV and exact projectors (9 holes, in r²SCAN). No shift of a surface species from a free molecule was checked against measurements, and such a one also has the error of the face's vacuum level. The lines are for this coverage, and include the field of the species in the other cells. In three PBEsol tests outside metals, a quarter of the coverage moved a line by 0.14 to 0.37 eV, or 14 to 27% of the species' change to the vacuum level. A line also depends on its structure: bonds 0.02 Å shorter moved one molecule's Hf 4f by 0.22 eV.", "substrate": {"about": "Its own lines are of a hole on one atom near the clean slab's middle, which is only 4 Å under its outermost atoms, moved by their initial-state shifts to the mean of that element's atoms there.", "binding_energy_eV": {"Si 2p3/2": {"r²SCAN": 104.24, "HSE06": 104.29, "PBEsol": 104.34}}, "standard_deviation_of_those_atoms'_levels_in_r²SCAN_eV": {"Si": 0.17}, "electronic_permittivity_in_the_slab's_middle_in_r²SCAN": 12.4, "change_of_the_vacuum_level_from_the_clean_face's_in_r²SCAN_eV": -0.93}, "lines": [{"line": "Si 2p3/2", "atom": "Si1", "which_is": "Si in SiH3(NSi2H6), bonded to 3 H and N", "atoms_like_it_with_itself": 3, "bond_lengths_ang": {"H": [1.47, 1.48, 1.48], "N": [1.82]}, "height_over_the_clean_face's_outermost_heavy_atom_ang": 2.5, "binding_energy_eV": {"r²SCAN": 106.69, "HSE06": 106.71, "PBEsol": 106.5}, "shifts": [{"from": "the substrate's own line", "eV": {"r²SCAN": 2.45, "HSE06": 2.41, "PBEsol": 2.16}, "initial-state_part_in_r²SCAN_eV": 1.11, "final-state_part_in_r²SCAN_eV": 1.34}, {"from": "free SiH3(NSi2H6)'s Si bonded to 3 H and N", "eV": {"r²SCAN": -0.46, "HSE06": -0.44, "PBEsol": -0.61}, "initial-state_part_in_r²SCAN_eV": 1.49, "final-state_part_in_r²SCAN_eV": -1.95}], "in_r²SCAN": {"bader_charge_without_and_with_the_hole_e": [2.68, 1.94], "species'_gain_of_bader_electrons_with_the_hole": 0.3, "correction_for_the_hole's_images_already_included_eV": 2.79}}, {"line": "N 1s", "atom": "N2", "which_is": "N in SiH3(NSi2H6), bonded to 3 Si, and to Si of the surface", "atoms_like_it_with_itself": 1, "bond_lengths_ang": {"Si": [1.82, 1.82, 1.86], "surface Si": [1.95]}, "height_over_the_clean_face's_outermost_heavy_atom_ang": 1.5, "binding_energy_eV": {"r²SCAN": 404.2, "HSE06": 404.22, "PBEsol": 404.16}, "shifts": [{"from": "free SiH3(NSi2H6)'s N bonded to 3 Si", "eV": {"r²SCAN": 0.33, "HSE06": 0.35, "PBEsol": 0.16}, "initial-state_part_in_r²SCAN_eV": 2.58, "final-state_part_in_r²SCAN_eV": -2.25}], "in_r²SCAN": {"bader_charge_without_and_with_the_hole_e": [-2.35, -1.81], "species'_gain_of_bader_electrons_with_the_hole": 0.29, "correction_for_the_hole's_images_already_included_eV": 2.67}}, {"line": "Si 2p3/2", "atom": "Si3", "which_is": "surface Si bonded to 3 Si, and to N of the species", "atoms_like_it_with_itself": 1, "bond_lengths_ang": {"Si": [2.38, 2.39, 2.42], "species N": [1.95]}, "height_over_the_clean_face's_outermost_heavy_atom_ang": -0.3, "binding_energy_eV": {"r²SCAN": 105.11, "HSE06": 105.18, "PBEsol": 105.13}, "shifts": [{"from": "the substrate's own line", "eV": {"r²SCAN": 0.86, "HSE06": 0.88, "PBEsol": 0.79}, "initial-state_part_in_r²SCAN_eV": 0.76, "final-state_part_in_r²SCAN_eV": 0.1}], "in_r²SCAN": {"bader_charge_without_and_with_the_hole_e": [0.33, -0.54], "correction_for_the_hole's_images_already_included_eV": 2.42}}], "agreement_of_the_functionals": {"shifts_whose_sign_they_agree_on": 4, "shifts_whose_sign_they_disagree_on": 0, "their_mean_span": "0.18 eV, or 18% of the shifts' mean size"}, "clean_face's_top_atoms'_binding_energies_in_r²SCAN_eV": ["Si bonded to 3 Si, 0.0 Å deep: 103.74", "Si bonded to 4 Si, 1.5 Å deep: 104.27", "Si bonded to 3 Si, 0.7 Å deep: 104.46"], "structure": {"about": "In Å, with z along the outward normal. The atoms with lines are numbered, and the rest of the species and the slab's nearest atoms follow.", "cell_ang": [[10.872, 0.0, 0.0], [0.0, 10.872, 0.0], [0.0, 0.0, 24.0]], "atoms": ["Si1 0.00 0.00 0.00", "N2 0.20 1.51 -1.00", "Si3 0.78 1.05 -2.81", "Si 1.36 2.54 -0.05", "H 1.19 3.92 -0.54", "H 2.72 1.99 -0.22", "H 0.92 2.46 1.36", "Si -1.29 2.59 -1.23", "H 1.14 -0.03 0.94", "H -1.27 0.18 0.74", "H 0.00 -1.20 -0.85", "H -0.77 3.44 -2.31", "H -2.41 1.69 -1.57", "H -1.45 3.25 0.09", "Si 1.64 2.96 -3.95", "Si -1.13 0.18 -3.95", "Si 2.48 -0.64 -2.46", "Si -3.05 -6.01 -2.54", "Si -2.16 -1.49 -2.58", "Si -1.36 -5.12 -3.98", "Si 3.37 3.94 -2.63", "Si -0.55 -3.05 -3.26", "Si 0.16 -6.50 -5.20", "Si -3.91 -7.68 -4.01", "Si 2.86 1.66 -5.48", "Si 0.15 -1.04 -5.48", "Si 1.52 -2.25 -3.94", "Si 4.08 0.29 -3.97"]}, "run_times": ["the ground state of a slab in VASP, in PBEsol and then r²SCAN, with its answer to a field (85 atoms): 727 s on 16 vCPUs (AMD EPYC).", "the ground state of a slab in VASP, in PBEsol and then r²SCAN and then HSE06 (85 atoms): 454 s on 16 vCPUs (AMD EPYC).", "a core hole of a slab in VASP, in PBEsol and then r²SCAN, 3 runs (85 atoms): 213 to 276 s each on 16 vCPUs (AMD EPYC, Intel Xeon).", "a core hole of a slab in VASP, in PBEsol and then r²SCAN and then HSE06, 3 runs (85 atoms): 348 to 408 s each on 16 vCPUs (AMD EPYC)."]}